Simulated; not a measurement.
{"formula": "CdCoPuO6", "space_group": "P-31c", "property": "effective masses", "method": {"name": "r²SCAN+U without spin–orbit coupling or phonons, as the bare bands' conductivity masses, averaged over each edge's carriers at 300 K", "program": "The DFT code and BoltzTraP2 26.3.1", "known_error": "We have no test on magnets or on bands as narrow as its electrons', whose masses depend strongly on the functional and the U, and whose real carriers often hop as small polarons."}, "notes": ["A carrier's mass is the harmonic mean over directions.", "The distance to the next band is the least at one k-point, among the states within 0.1 eV of the edge.", "The moments are held in their order, which a real crystal may have lost at 300 K. Another order, even of nearly the same energy, can halve or double a heavy mass.", "Values are capped at 50 mₑ. A heavier mass is only rough, and the interpolation's noise can make it far too light.", "These masses can depend strongly on the U, and with the same U two codes differed by a quarter in one of our tests. Real carriers in such a crystal may hop as small polarons, which are left out.", "In reality an actinide's 5f bands are much changed by spin–orbit coupling and by correlation, which are left out, so the figures for any edge that is made of them are only a rough guide.", "The remaining notes are on the crystal's structure and ground state.", "A partly filled 5f shell has several states in r²SCAN, and a calculation can end in one that is up to 0.1 eV per atom above the lowest, with another gap and another ranking of the magnetic orders.", "r²SCAN puts the filled 5f levels of plutonium too high and the empty ones too low, so the real gap may be much wider than r²SCAN's, as it was by 1.5 to 2 eV in our tests of three dioxides.", "With spin–orbit coupling a gap in r²SCAN+U is usually too narrow, so it needn't be nearer the real one than the gap without.", "r²SCAN+U can choose the wrong magnetic order, or give one to a crystal that really has none."], "caution": "Some of these results are doubtful; see the notes after them.", "values": {"electron_mass_mₑ": 14, "electron_masses_by_direction_mₑ": {"in the ab plane": 9.8, "along c": "over 50"}, "electron_density_of_states_mass_mₑ": 15, "effective_density_of_conduction_states_at_300_K_per_cm3": 1.4e+21, "conduction_bottom_at": "Γ", "distance_to_the_next_conduction_band_of_its_spin_eV": 0.02, "hole_mass_mₑ": 2.7, "hole_masses_by_direction_mₑ": {"in the ab plane": 3.0, "along c": 2.3}, "hole_density_of_states_mass_mₑ": 4.5, "effective_density_of_valence_states_at_300_K_per_cm3": 2.4e+20, "valence_top_at": "Γ", "distance_to_the_next_valence_band_of_its_spin_eV": 0.0}, "structure": {"cell": {"a": 5.093, "c": 9.812}, "sites": [["Cd", "2b", 0, 0, 0], ["Co", "2c", "1/3", "2/3", 0.25], ["Pu", "2d", "2/3", "1/3", 0.25], ["O", "12i", 0.0141, 0.365, 0.141]], "relaxed_in": "r²SCAN+U (U = 2.3 eV on Co)", "starting_structure": "a calculated one from the Alexandria database"}, "ground_state": {"method": "r²SCAN+U", "program": "dft", "energy_above_hull_meV_per_atom": 53, "magnetic_order": "antiferromagnetic", "kind_of_order_is_decided_in_this_method": false}, "notes_on_the_results": {"notes": ["Electrons, whose edge lies at Γ: 9.76 mₑ in the ab plane and 130 along c, with a harmonic mean of 14.1. Their density-of-states mass, with all bands and valleys, is 14.6 mₑ. At the edge's own wavevector, the next band of its spin lies 0.06 eV higher. Among the states within 0.1 eV of the edge, that vertical distance falls to about 0.02 eV.", "Two bands of one spin meet at the valence top, to within 5 meV.", "The gap of these bands, 1.26 eV, is well under HSE06's, 2.42, so their edges may be other states than the real ones, or have other shapes.", "The remaining notes are on the crystal's structure and ground state.", "The ground state's moments on plutonium are the spins alone, without the orbital moments that spin–orbit coupling brings. The real moments on plutonium, and their order, may be quite different, or they may vanish.", "The magnetic order is undecided, since the lowest states are too close to rank with confidence.", "The gap depends on the order: in r²SCAN+U and on the same k-points, another state, with a net moment of 1.0 μB per formula unit, has a gap that is 0.06 eV narrower."]}, "run_times": {"this_property": ["r²SCAN+U single point with band energies, 6 runs (18 atoms, 256 k-points, spin-polarised): from 56 s (bands at 1 k-point) to 2.2 min (bands at 320 k-points) on 16 vCPUs, summing to 8.6 min.", "BoltzTraP2, band interpolation and Boltzmann transport (18 atoms, 20 bands, 223 irreducible k-points): 9 s on 4 vCPUs (AMD EPYC).", "Together these used 2.3 vCPU-hours."]}}